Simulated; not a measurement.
{"formula": "Pr3Mn2Sb3O14", "space_group": "R-3m", "property": "band gap and magnetic moments under pressure", "method": {"name": "r²SCAN+U (U = 1.7 eV on Mn), from cells of slightly less and more volume with the shape and atoms relaxed, at 0 K", "program": "our DFT code", "known_error": "In our tests of r²SCAN on nine mostly stiff crystals without moments, the gap's dE/d ln V was on average 1.0 eV from the measured one and its dE/dP 7 meV per GPa, though a soft crystal's error per GPa can be many times that, and those tests say nothing of a magnet's slopes; none of those tests used our PAW files with 4f in the core."}, "notes": ["With 4f held in the core, the band edges are those of the other electrons, and the real crystal may have a 4f level between them.", "The slopes leave out spin–orbit coupling, which can change them.", "The remaining notes are on the crystal's structure and ground state.", "Pr is calculated as trivalent, with its 4f electrons held in the core, so their moment and levels are left out. Its PAW file is pslibrary's, regenerated with an added f projector that was set by agreement with VASP.", "Pr's filled 4f level can really lie above the anions' bands, and narrow the gap greatly.", "In our tests on oxides of divalent Mn or Ni, the gap in r²SCAN with a U was mostly too narrow, by up to 1.8 eV.", "The ground state's values with spin–orbit coupling are our DFT code's without it, plus the changes that VASP finds in r²SCAN+U, since our DFT code can't add it with our PAW files that hold 4f electrons in the core.", "r²SCAN+U can choose the wrong magnetic order, or give one to a crystal that really has none."], "caution": "Some of these results are doubtful; see the notes after them.", "structure": {"cell": {"a": 7.544, "c": 17.688}, "sites": [["Pr", "9d", 0.5, 0, 0.5], ["Mn", "3a", 0, 0, 0], ["Mn", "3b", 0, 0, 0.5], ["Sb", "9e", 0.5, 0, 0], ["O", "6c", 0, 0, 0.1133], ["O", "18h", 0.1314, 0.8686, 0.686], ["O", "18h", 0.1477, 0.8523, 0.4422]], "relaxed_in": "r²SCAN+U (U = 1.7 eV on Mn)", "starting_structure": "a calculated one from the Materials Project"}, "values": {"gap_slope_with_pressure_meV_per_GPa": 5.4, "gap_slope_with_log_volume_eV": -0.9, "least_direct_gap_slope_with_log_volume_eV": -0.9, "log_moment_slope_with_log_volume": 0.03, "hydrostatic_bulk_modulus_GPa": 168}, "ground_state": {"method": "r²SCAN+U", "program": "our DFT code", "energy_above_hull_meV_per_atom": 0, "band_gap_eV": 1.53, "band_gap_with_spin_orbit_eV": 1.51, "magnetic_order_without_4f_moments": "ferrimagnetic", "kind_of_order_is_decided_in_this_method": false}, "notes_on_the_results": {"notes": ["With 2% less and more volume (steps of 0.02 in ln V), and the shape and atoms relaxed, in the same magnetic order, the pressure changes by +3.50 and −3.20 GPa, which is a bulk modulus of 168 GPa. Each 1% of volume changes a by 0.34% and c by 0.31%.", "The r²SCAN+U gap changes by +18 meV when squeezed and by −18 meV when stretched, so dE/d ln V is −0.90 eV and dE/dP is 5.4 meV per GPa.", "The gap stays direct, so the least direct gap has nearly the same slope.", "The integral of the spin density's size, which is 0.45 μB per atom, changes by −0.07% when squeezed and by +0.07% when stretched, so d ln m/d ln V is 0.03.", "A slope of under 1 eV in the volume is within the method's error, so even its sign is unsure.", "The remaining notes are on the crystal's structure and ground state.", "The magnetic order is undecided, since the lowest states are too close to rank with confidence."]}, "run_times": {"this_property": ["Our DFT code, r²SCAN+U relaxation in a fixed cell, 5 runs (22 atoms, 5×5×5 k-mesh, spin-polarised): from 20 s (2 steps) to 35 s (4 steps) on 16 vCPUs (AMD EPYC), summing to 2.1 min.", "Our DFT code, r²SCAN+U single point with band energies, 3 runs (22 atoms, 5×5×5 k-mesh, bands at 14 k-points, spin-polarised): 13 to 14 s each on 16 vCPUs (AMD EPYC), summing to 40 s.", "Together these used 45 vCPU-minutes."]}}